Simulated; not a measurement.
{"material": "amorphous SrTiO₃", "defect": "Ge in place of Ti", "method": "These results are calculated by density functional theory, in the hybrid HSE06 unless a key names another functional. The film is modelled by 6 periodic cells, with no surface, which were chosen from 8 for a low energy and a wide gap. First the learned potential PET-MAD-S 1.6 quenched them from the melt at about 60 K/ps, with springs to keep hot anions from pairing. r²SCAN then aged each by keeping whichever of over 100 local disturbances lowered it, and r²SCAN+rVV10 relaxed it to zero stress. Plain r²SCAN then relaxed its atoms once more. Each site is a random Ti atom of a cell. The film only relaxes about the defect, and isn't melted or annealed with it, so an impurity that was there during growth may be bonded otherwise. Our plane-wave PAW DFT code relaxed each charge at fixed volume and spin, first in r²SCAN (500 eV) from distorted starts and from the neighbouring charges' structures, and then in HSE06 (450 eV) from the best of those, at Γ. Spin–orbit coupling and zero-point motion are left out. Charged cells have Kumagai and Oba's correction, and vertical levels that of Gake et al., both in our own code, with the film's dielectric constants from perturbation theory in r²SCAN, at Γ in one to three of its cells.", "known_error": "In our tests, mostly on vacancies, H and main-group guests in oxides and nitrides, a site's thermodynamic level in HSE06 moved by 0.05 eV in VASP at the same structures (root mean square), by 0.2 in a cell four times as large, and by 0.2 with 60% more starts, which moved a mean of six sites by 0.1. Most hardly moved, and a few by 1 eV or more. Those starts moved HSE06's vertical levels by 0.4 eV, and formation energies in both HSE06 and r²SCAN by 0.2, apart from two sites in Si₃N₄. Where we compared them, HSE06's gaps of such cells lay from about 1.5 eV under measured ones (SiO₂ and AlN) to about 1 over (Nb₂O₅), so whether a level near an edge is in a real film's gap isn't settled.", "check_against_measurements": "In HSE06, eleven vertical levels in amorphous oxides were 0.9 eV from measured absorption, photoemission and detrapping energies (root mean square), which misses our bar of 0.6, though an absorption also has the attraction that these leave out. The error in a change was 1.2 eV, against 2.1 for predicting none. HSE06's thermodynamic levels in two silicate glasses failed against redox potentials in melts: under 80% of pairs were in order, and changes were worse than predicting none. A melt compensates each charge and these cells don't, and the errors follow the defect's charge, by about 1 eV for each unit.", "definitions": "A level is the Fermi level at which two relaxed charges are equal in energy, whatever barrier lies between them. A vertical level keeps the atoms of its first charge, and has no attraction between electron and hole. Each method's edges are its own highest filled and lowest empty levels of the same cell with nothing added. They can be tail states, and they and the film's own traps can lie on the miscoordinated atoms that a fast quench leaves. U is the level at which a charge gains an electron less that at which it loses one. It is given only at sites where every carrier is on or beside the defect, and the spin on the Ge changes in both steps with no bond between anions made or broken, so its mean needn't be the difference of the mean levels. A carrier counts as spread if under about half of it lies in a sphere of 15 atoms' volume. So small a cell can't hold a shallow, hydrogen-like state. A state with no unpaired electron is spin-restricted. Each method has its own state of each charge, which is the lowest that it found, except that one with a spread carrier has to be 0.7 eV lower to count, and one with a carrier trapped elsewhere 0.5 eV. Charges that weren't tried can be lower, as the film itself can trap further carriers. A bond is any contact within 0.45 Å of the covalent radii's sum that no third atom bridges at over 80°. Formation energies have the Fermi level at the method's own valence edge, and exchange atoms with Ge and ω-Ti. They leave out what the glass itself gained, where undoing the defect shows a gain. If the Ge held all the change, its formal valence would be the charge plus 4. An atom's spin or share is that in its Voronoi cell.", "charges_tried": ["+1", "0", "−1", "−2"], "site": "4 of 6", "place_angstrom": [8.92, 1.93, 0.59], "bonds_of_the_Ti_that_was_there_in_r2scan": "O at 1.80, O at 1.80, O at 1.92, O at 2.01, O at 2.16, O at 2.64 Å", "the_host_cells_atoms_by_number_of_bonds_in_r2scan": {"O": {"2": 1, "3": 5, "4": 33, "5": 22, "6": 2}, "Sr": {"6": 5, "7": 6, "8": 7, "9": 2, "11": 1}, "Ti": {"5": 8, "6": 13}}, "structure_before_relaxing_made_from_the_r2scan_host": {"lattice_angstrom": [[11.623, 0.086, 0.203], [0.08, 11.155, -0.234], [0.199, -0.234, 11.164]], "positions_angstrom": {"O1": [11.11, 8.14, 3.81], "O2": [3.4, 0.65, 3.55], "O3": [3.21, 3.46, 8.65], "O4": [3.97, 2.57, 1.75], "O5": [3.68, 6.94, 3.27], "O6": [11.49, 10.85, 5.06], "O7": [1.55, 6.43, 5.13], "O8": [6.95, 2.61, 6.33], "O9": [7.47, 6.14, 0.04], "O10": [7.49, 2.05, 10.64], "O11": [10.13, 10.28, 2.56], "O12": [7.24, 10.14, 2.81], "O13": [3.81, 10.5, 0.5], "O14": [6.5, 9.75, 10.36], "O15": [1.1, 6.54, 2.18], "O16": [7.29, 4.49, 8.95], "O17": [10.37, 5.46, 4.07], "O18": [10.84, 2.61, 5.48], "O19": [9.62, 5.87, 9.47], "O20": [6.92, 5.01, 4.86], "O21": [10.44, 7.16, 7.26], "O22": [8.85, 0.82, 4.83], "O23": [1.67, 3.46, 6.58], "O24": [8.97, 4.5, 6.59], "O25": [1.11, 10.82, 2.01], "O26": [4.11, 9.79, 8.97], "O27": [4.5, 1.27, 10.24], "O28": [3.69, 7.41, 7.59], "O29": [6.47, 0.23, 7.85], "O30": [5.44, 8.29, 1.17], "O31": [1.37, 2.44, 2.83], "O32": [5.07, 9.1, 5.41], "O33": [5.28, 3.84, 10.75], "O34": [1.53, -1.08, 10.09], "O35": [9.07, 6.86, 1.97], "O36": [2.56, 4.17, 11.43], "O37": [2.23, 0.94, 8.79], "O38": [6.06, 7.23, 9.67], "O39": [6.73, 4.07, 1.74], "O40": [2.04, 1.56, 0.28], "O41": [11.88, 12.34, 7.32], "O42": [1.95, 9.81, 7.21], "O43": [1.0, 7.49, 8.68], "O44": [10.41, 7.88, -0.2], "O45": [7.34, 1.69, 2.69], "O46": [6.11, 0.27, 5.12], "O47": [1.86, 9.1, 3.93], "O48": [3.98, 2.0, 6.27], "O49": [5.12, 4.59, 7.12], "O50": [0.36, 3.55, 9.21], "O51": [10.92, 9.75, 8.68], "O52": [8.57, 8.22, 9.12], "O53": [8.54, 11.24, 0.61], "O54": [9.89, 2.08, 2.1], "O55": [6.88, 7.75, 4.09], "O56": [3.34, 7.62, 10.31], "O57": [10.95, 5.43, 1.13], "O58": [10.36, 1.29, 10.52], "O59": [9.04, 1.12, 7.44], "O60": [7.16, 6.52, 7.28], "O61": [9.22, 3.81, 11.27], "O62": [7.91, 9.56, 5.97], "O63": [3.8, 4.24, 4.76], "Sr64": [2.61, 4.55, 2.73], "Sr65": [7.93, 8.8, 0.78], "Sr66": [4.36, 5.59, 9.25], "Sr67": [5.87, 0.79, 0.88], "Sr68": [6.24, 6.29, 2.4], "Sr69": [6.28, 8.84, 7.84], "Sr70": [0.44, 8.44, 6.09], "Sr71": [8.75, 7.08, 5.44], "Sr72": [4.78, 6.62, 5.5], "Sr73": [5.73, 2.47, 8.61], "Sr74": [0.3, 2.85, 11.68], "Sr75": [4.07, -0.26, 6.91], "Sr76": [9.58, 3.28, 8.81], "Sr77": [4.07, 9.48, 2.87], "Sr78": [11.09, 10.5, 0.31], "Sr79": [11.42, 5.0, 6.3], "Sr80": [5.34, 2.36, 4.06], "Sr81": [8.9, 3.42, 4.0], "Sr82": [13.21, 1.59, 5.3], "Sr83": [8.6, 10.82, 9.1], "Sr84": [1.09, 6.52, -0.32], "Ti85": [5.09, 8.64, 10.75], "Ti86": [7.66, 6.33, 9.13], "Ti87": [6.98, 4.16, 0.04], "Ti88": [10.41, 7.78, 8.99], "Ti89": [8.44, 0.3, 2.99], "Ti90": [7.17, 4.59, 6.58], "Ti91": [0.86, 10.81, 8.22], "Ti92": [10.32, 1.08, 6.12], "Ti93": [1.6, 2.68, 8.3], "Ti94": [11.67, 9.97, 3.46], "Ti95": [2.65, 8.35, 8.69], "Ti96": [6.72, 9.48, 4.64], "Ti97": [7.35, 0.8, 6.34], "Ti98": [3.55, 3.05, 0.04], "Ti99": [3.61, 3.7, 6.47], "Ti100": [10.75, 6.55, 2.76], "Ti101": [1.93, 7.31, 3.64], "Ti102": [9.43, 5.97, 0.23], "Ti103": [2.33, 1.12, 2.14], "Ti104": [3.28, 11.07, 10.12], "Ge105": [8.92, 1.93, 0.59]}}, "gap_in_hse06_ev": 4.8, "gap_in_r2scan_ev": 3.43, "levels": [{"charges": "+1/0", "above_valence_edge_in_hse06_ev": 1.11, "below_conduction_edge_in_hse06_ev": 3.69, "above_valence_edge_in_r2scan_ev": 0.49, "notes_on_hse06": ["Here a carrier lies mainly on the film's atoms beyond the defect's first neighbours at charge +1, in a trap that the film has anyway or that the defect made."]}, {"charges": "0/−1", "above_valence_edge_in_hse06_ev": 4.01, "below_conduction_edge_in_hse06_ev": 0.79, "above_valence_edge_in_r2scan_ev": 3.36, "notes_on_hse06": ["Here a carrier lies mainly on the film's atoms beyond the defect's first neighbours at charge −1, in a trap that the film has anyway or that the defect made."]}, {"charges": "−1/−2", "above_valence_edge_in_hse06_ev": 4.2, "below_conduction_edge_in_hse06_ev": 0.59, "above_valence_edge_in_r2scan_ev": 3.26, "notes_on_hse06": ["Here a carrier lies mainly on the film's atoms beyond the defect's first neighbours at charge −1, in a trap that the film has anyway or that the defect made."]}], "vertical_levels": [{"from_charge": "−2", "to_charge": "−1", "above_valence_edge_in_hse06_ev": 1.8, "below_conduction_edge_in_hse06_ev": 2.99}], "states_in_hse06": [{"charge": "+1", "unpaired_electrons": 1, "carriers": "some trapped elsewhere in the film", "lowest_of_the_charges_tried_at_fermi_levels": "below 1.11 eV", "formation_energy_in_r2scan_ev": 4.06, "correction_included_in_hse06_ev": 0.06, "bonds_of_the_added_Ge": "O at 1.75, O at 1.79, O at 1.80, O at 1.85, O at 2.15 Å", "atoms_with_most_spin": [{"atom": "O45", "spin": 0.75, "from_the_added_atom_angstrom": 3.0, "bonds": "Ti at 1.97, Sr at 2.45, Sr at 2.47, Sr at 2.82 Å"}, {"atom": "O12", "spin": 0.23, "from_the_added_atom_angstrom": 4.0, "bonds": "Ti at 1.86, Ti at 2.08, Sr at 2.49, Sr at 2.81 Å"}], "other_minima": [{"uncorrected_energy_over_this_in_hse06_ev": 0.8, "unpaired_electrons": 1, "carriers": "on or beside the defect"}], "unpaired_electrons_tried_in_either_method": [1], "starts": {"HSE06": 3, "r²SCAN": 9}, "largest_force_ev_per_angstrom": 0.037, "relaxed_positions_of_atoms_that_moved_over_0.15_angstrom": {"O12": [7.2, 10.55, 2.77], "O20": [6.84, 5.26, 4.91], "O32": [5.2, 8.97, 5.23], "O37": [2.11, 1.01, 8.91], "O39": [6.9, 4.11, 1.88], "O45": [7.1, 1.66, 2.79], "O54": [9.56, 2.08, 2.09], "O55": [7.29, 8.09, 3.64], "Sr65": [7.89, 8.84, 1.09], "Sr68": [6.18, 6.31, 2.56], "Sr72": [4.5, 6.57, 5.57], "Sr78": [11.09, 10.36, 0.24], "Sr80": [5.15, 2.27, 4.14], "Sr81": [8.78, 3.54, 4.06], "Ti87": [7.05, 4.21, 0.17], "Ti89": [8.65, 0.45, 2.93], "Ti96": [6.8, 9.58, 4.56], "Ge105": [8.92, 1.9, 0.43]}}, {"charge": "0", "unpaired_electrons": 0, "lowest_of_the_charges_tried_at_fermi_levels": "above 1.11 eV and below 4.01 eV", "formation_energy_in_r2scan_ev": 4.55, "bonds_of_the_added_Ge": "O at 1.74, O at 1.76, O at 1.80, O at 1.82 Å", "unpaired_electrons_tried_in_either_method": [0], "starts": {"HSE06": 1, "r²SCAN": 7}, "largest_force_ev_per_angstrom": 0.029, "relaxed_positions_of_atoms_that_moved_over_0.15_angstrom": {"O10": [7.63, 2.04, 10.77], "O39": [6.92, 4.17, 1.8], "O45": [7.22, 1.62, 2.8], "O54": [9.72, 2.11, 2.01], "O61": [9.26, 3.92, 11.17], "Ti87": [7.1, 4.24, 0.1], "Ge105": [8.92, 1.78, 0.5]}}, {"charge": "−1", "unpaired_electrons": 1, "carriers": "some trapped elsewhere in the film", "lowest_of_the_charges_tried_at_fermi_levels": "above 4.01 eV and below 4.20 eV", "formation_energy_in_r2scan_ev": 7.91, "correction_included_in_hse06_ev": 0.09, "bonds_of_the_added_Ge": "O at 1.74, O at 1.76, O at 1.80, O at 1.83 Å", "atoms_with_most_spin": [{"atom": "Ti86", "spin": 0.82, "from_the_added_atom_angstrom": 5.6, "bonds": "O at 1.94, O at 2.06, O at 2.08, O at 2.09, O at 2.12, O at 2.13 Å"}], "other_minima": [{"uncorrected_energy_over_this_in_hse06_ev": 0.83, "unpaired_electrons": 1, "carriers": "on or beside the defect"}, {"uncorrected_energy_over_this_in_hse06_ev": 1.06, "unpaired_electrons": 1, "carriers": "on or beside the defect"}], "unpaired_electrons_tried_in_either_method": [1], "starts": {"HSE06": 3, "r²SCAN": 13}, "largest_force_ev_per_angstrom": 0.05, "relaxed_positions_of_atoms_that_moved_over_0.15_angstrom": {"O10": [7.62, 2.03, 10.78], "O13": [3.69, 10.68, 0.6], "O19": [9.79, 5.89, 9.44], "O39": [6.88, 4.17, 1.77], "O45": [7.21, 1.63, 2.82], "O54": [9.7, 2.13, 2.03], "Ge105": [8.91, 1.8, 0.51]}}, {"charge": "−2", "unpaired_electrons": 0, "carriers": "on or beside the defect", "lowest_of_the_charges_tried_at_fermi_levels": "above 4.20 eV", "formation_energy_in_r2scan_ev": 11.17, "correction_included_in_hse06_ev": 0.38, "bonds_of_the_added_Ge": "O at 1.87, O at 1.91, O at 1.94, Sr at 3.03 Å", "other_minima": [{"uncorrected_energy_over_this_in_hse06_ev": 0.07, "unpaired_electrons": 2, "carriers": "some trapped elsewhere in the film"}, {"uncorrected_energy_over_this_in_hse06_ev": 0.33, "unpaired_electrons": 0}], "unpaired_electrons_tried_in_either_method": [0, 2], "starts": {"HSE06": 3, "r²SCAN": 20}, "largest_force_ev_per_angstrom": 0.031, "relaxed_positions_of_atoms_that_moved_over_0.15_angstrom": {"O1": [11.26, 8.12, 3.72], "O4": [4.0, 2.65, 1.9], "O9": [7.56, 6.3, -0.01], "O10": [7.37, 2.16, 10.93], "O12": [7.2, 10.35, 2.78], "O20": [6.78, 5.12, 4.88], "O21": [10.52, 7.12, 7.14], "O26": [4.25, 9.86, 9.02], "O27": [4.54, 1.34, 10.37], "O28": [3.85, 7.55, 7.6], "O32": [5.16, 9.01, 5.21], "O33": [5.31, 3.97, 10.9], "O34": [1.71, -1.24, 10.15], "O35": [9.28, 7.0, 1.83], "O39": [7.01, 4.32, 1.88], "O42": [2.03, 9.78, 7.37], "O43": [1.15, 7.38, 8.59], "O44": [10.57, 7.77, -0.37], "O45": [7.19, 1.76, 2.88], "O51": [10.94, 9.57, 8.56], "O52": [8.6, 8.17, 8.97], "O54": [9.62, 2.03, 1.98], "O55": [7.16, 7.89, 3.76], "O58": [11.42, 0.63, 10.26], "O61": [9.2, 3.99, 11.11], "Sr64": [2.46, 4.5, 2.81], "Sr65": [7.82, 8.8, 1.06], "Sr68": [5.98, 6.31, 2.52], "Sr70": [0.53, 8.54, 6.17], "Sr72": [4.55, 6.58, 5.57], "Sr74": [0.25, 2.67, 11.6], "Sr78": [11.22, 10.16, 0.32], "Sr80": [5.21, 2.28, 4.16], "Sr81": [8.75, 3.55, 3.85], "Sr83": [8.68, 10.66, 9.04], "Sr84": [1.18, 6.39, -0.41], "Ti87": [7.08, 4.26, 0.17], "Ti89": [8.46, 0.53, 2.86], "Ti91": [0.75, 10.95, 8.47], "Ti98": [3.65, 3.07, 0.2], "Ti102": [9.49, 6.05, 0.12], "Ge105": [8.95, 1.81, 0.25]}}]}